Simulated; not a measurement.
{"formula": "SrPtPoO6", "space_group": "P312", "property": "band gap", "method": {"name": "HSE06, without phonons or spin–orbit coupling, but for the values that name the coupling", "program": "dft", "known_error": "We have no test on such crystals, and in our tests on nine compounds of Pd, Pt or Ir without moments, none an oxide, fluoride or chloride, HSE06 missed the measured gap by 0.3 eV on average, either way."}, "notes": ["HSE06's band edges were sought on its k-mesh, at points where the ground state's bands lie at or near their edges, and where its own levels pointed to a narrower gap. So a place that symmetry doesn't fix is usually taken from those bands, and is only rough.", "The change that spin–orbit coupling makes to the gap is from HSE06 made self-consistent with it.", "Coordinates of k are in the reciprocal axes of the conventional cell.", "The remaining notes are on the crystal's structure and ground state.", "Nearly all the compounds of Po from which the hull is built are copies of like elements' compounds, so a missing competing phase is likelier than usual."], "values": {"band_gap_eV": 2.31, "gap_type": "indirect", "valence_top_at": "M", "conduction_bottom_at": "Γ", "least_direct_gap_eV": 2.72, "least_direct_gap_at": "near k = (0, 0, 0.04)", "band_gap_with_spin_orbit_eV": 2.22, "least_direct_gap_with_spin_orbit_eV": 2.51}, "structure": {"cell": {"a": 5.383, "c": 5.378}, "sites": [["Sr", "1a", 0, 0, 0], ["Pt", "1d", "1/3", "2/3", 0.5], ["Po", "1f", "2/3", "1/3", 0.5], ["O", "6l", 0.0128, 0.3719, 0.706]], "relaxed_in": "r²SCAN", "starting_structure": "a guess, made by putting other elements into another crystal's structure, with its cell estimated from like compounds, by learned potentials and a fit to DFT's volumes"}, "ground_state": {"method": "r²SCAN", "program": "dft", "energy_above_hull_meV_per_atom": 0, "band_gap_eV": 1.3, "band_gap_with_spin_orbit_eV": 1.25, "magnetic_order": "none"}, "run_times": {"this_property": ["HSE06 single point with band energies, 2 runs (9 atoms): 17 s (3×3×3 k-mesh, bands at 3 k-points) and 54 s (5×5×5 k-mesh, bands at 6 k-points) on 16 vCPUs (Intel Xeon).", "HSE06+SOC single point with band energies (9 atoms, 3×3×3 k-mesh, bands at 3 k-points): 1.7 min on 16 vCPUs (Intel Xeon).", "Together these used 46 vCPU-minutes."]}}